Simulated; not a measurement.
{"formula": "Rb2KNaPb4", "space_group": "Cmcm", "property": "Bader charges", "method": {"name": "r²SCAN, with Bader's analysis of the density", "program": "our DFT code", "known_error": "In our tests on over 100 crystals, our DFT code's and VASP's mean charges of an element differed by 0.01 e in the median, and by about 0.3 e at most, in perchlorates, where our DFT code's match a calculation with all the electrons."}, "notes": ["Sites are numbered by element in the order of the structure's list, and are given only where an element's atoms differ by 0.05 e or more.", "A Bader charge is not an oxidation state: in a salt it's usually smaller, and in an alloy it also counts how the atoms share the space.", "Our own script averages the atoms' charges, and gives any maximum of the density on a bond between two like atoms of a non-metal or metalloid to those atoms.", "The values leave out spin–orbit coupling.", "The remaining notes are on the crystal's structure and ground state.", "Without spin–orbit coupling, the gap in r²SCAN of a compound of Pb, Bi or Po can be far wider than the real one, as it is in PbTe and Bi₂Te₃."], "values": {"mean_charges_e": {"Rb": 0.71, "K": 0.78, "Na": 0.77, "Pb": -0.74}, "charges_of_unlike_sites_e": {"Pb1": -0.69, "Pb2": -0.8}, "mean_basin_volumes_Å3": {"Rb": 34.3, "K": 29.0, "Na": 11.9, "Pb": 55.2}}, "structure": {"cell": {"a": 7.093, "b": 17.239, "c": 10.8}, "sites": [["Rb", "8f", 0, 0.3894, 0.0575], ["K", "4c", 0, 0.7508, 0.25], ["Na", "4a", 0, 0, 0], ["Pb", "8f", 0, 0.1781, 0.1078], ["Pb", "8g", 0.2306, 0.053, 0.25]], "relaxed_in": "r²SCAN", "starting_structure": "a calculated one, made by putting other elements into a structure from the Materials Project or the Crystallography Open Database and relaxing it with the learned potential PET-OMat"}, "ground_state": {"method": "r²SCAN", "program": "our DFT code", "energy_above_hull_meV_per_atom": 9, "magnetic_order": "none"}, "run_times": {"this_property": ["Our DFT code, r²SCAN single point with Bader charges (16 atoms, 72 k-points): 57 s on 4 vCPUs (Intel Xeon)."]}}